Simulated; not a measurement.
{"formula": "AgCd2GaSe4", "space_group": "I-42m", "property": "point defect", "of": {"defect": "In on Cd's site"}, "method": {"name": "r²SCAN+rVV10 supercell at one k-point, searched from several starting structures in PBEsol, corrected for its size, and set against HSE06's band edges", "program": "VASP 6.6.1, with our DFT code for the band edges and the permittivity, and pydefect 0.10.1 for the correction", "known_error": "Twenty donors' levels were 0.15 eV from measured ones on average, but the seven deeper than 0.1 eV were 0.4 off and the worst 1.4; formation energies were 0.5 eV off for Schottky and Frenkel pairs, nearly all in halides, and a like calculation of neutral oxygen vacancies was 0.8 eV off."}, "notes": ["Charges from +1 to −1 were calculated, in a supercell of 48 atoms whose images lie 11.2 Å apart. There, at one mean-value k-point, away from Γ, VASP relaxed nine defect structures with PBEsol, and then, with r²SCAN+rVV10, the best at each charge that the defect held. A relaxation stops, often at its first step in the second functional, once it is predicted to gain under 4 meV more in the first or 8 meV in the second, and that gain is counted. One that runs out of steps may have up to 50 meV left. The size correction (after Kumagai and Oba) uses a static permittivity of 10.1 to 10.2 by axis.", "Only the nearest neighbours are listed, so longer bonds may be left out.", "The remaining notes are on the crystal's structure and ground state.", "r²SCAN+rVV10 puts Cu's and Ag's filled d levels too high, so such a compound's gap is typically 0.6 to 1.1 eV too narrow, and can close."], "caution": "Some of these results are doubtful; see the notes after them.", "structure": {"cell": {"a": 6.053, "c": 11.533}, "sites": [["Ag", "2a", 0, 0, 0], ["Cd", "4d", 0, 0.5, 0.25], ["Ga", "2b", 0, 0, 0.5], ["Se", "8i", 0.2334, 0.2334, 0.383]], "relaxed_in": "r²SCAN+rVV10", "starting_structure": "a calculated one from the Alexandria database"}, "values": {"host_band_gap_eV": 1.44, "stable_charges": [1, 0], "transition_levels": [{"charges": "+1/0", "above_valence_band_eV": 1.43, "below_conduction_band_eV": 0.01, "kind": "shallow donor"}], "formation_energy_with_fermi_level_at_valence_band_top_eV": {"+1": -0.71, "0": 0.72}, "formation_energy_with_fermi_level_in_mid_gap_eV": 0.01, "growth_for_these_energies": {"favours_the_defect": "most", "chemical_potentials_from_elements_at_0_K_eV": {"In": -1.12, "Cd": -1.01}, "in_equilibrium_with": ["elemental Ag", "solid CdSe from the Materials Project", "solid AgGaSe₂ from the Materials Project", "solid AgInSe₂ from the Materials Project", "solid CdGa₂Se₄ from the Materials Project"]}}, "ground_state": {"method": "r²SCAN+rVV10", "program": "our DFT code", "energy_above_hull_meV_per_atom": 2, "magnetic_order": "none"}, "notes_on_the_results": {"notes": ["Aligned by the mean electrostatic potential, HSE06's valence-band top lies 0.33 eV below r²SCAN+rVV10's, and its conduction-band bottom 0.26 eV above r²SCAN+rVV10's, whose gap is 0.85 eV with the supercell's settings. Unless it is said below, a deep level stays put while those edges move, so its depth changes by that edge's shift.", "The level (+1/0) is shallow: no deeper state of its electron was found by a search that began in PBEsol, and a hydrogen-like model with a calculated band mass of 0.11 free-electron masses binds it by roughly 0.015 eV.", "At a charge of +1, it has 4 Se at 2.59 Å, where Cd had 4 Se at 2.64 Å.", "These energies put the crystal 2 meV per atom above its competing phases of other formulas, which is within the functional's error, so it is taken as level with them, which narrows the chemical potentials' range or fixes them.", "At a charge of −1 the extra electrons spread widely from each of the search's usual starting structures that settled in PBEsol, whose conduction band lies too low. So two distorted starting structures were relaxed again at a k-point where that band lies 0.64 eV higher. The lowest structure that kept those electrons localised was relaxed in r²SCAN+rVV10 at the usual k-point, and kept them there too.", "With the Fermi level at the valence-band top, the formation energy is 3.10 eV at a charge of −1. By these runs that charge is never stable, and in a larger cell the defect may not keep it.", "With the Fermi level less than 0.71 eV above the valence-band top its energy is below zero, so it would form until it had pushed the Fermi level back."]}, "run_times": {"this_property": ["Our DFT code, r²SCAN single point, 2 runs (8 atoms): 9 s (75 k-points) and 14 s (200 k-points) on 4 vCPUs (AMD EPYC).", "Our DFT code, r²SCAN single point with band energies, 3 runs (8 atoms, 5×5×5 k-mesh): from 10 s (bands at 3 k-points) to 25 s (bands at 70 k-points) on 4 vCPUs (AMD EPYC), summing to 47 s.", "Our DFT code, HSE06 single point with band energies (8 atoms, 75 k-points, bands at 1 k-point): 47 s on 16 vCPUs (AMD EPYC).", "Our DFT code, r²SCAN DFPT Γ-point phonons, permittivity and Born charges with their ground state (8 atoms, 5×5×5 k-mesh, further k-points of its own for the field's response): 67 s on 16 vCPUs (AMD EPYC).", "pydefect, finite-size charge corrections, 9 runs: 2 to 3 s each on 4 vCPUs (AMD EPYC), summing to 22 s.", "Its runs, timed or not, include those on the perfect crystal, and any on an element, but not those behind its hull of competing phases."]}}